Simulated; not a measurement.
{"formula": "C2H6Se2", "space_group": "Fdd2", "property": "effective masses", "method": {"name": "r²SCAN+rVV10 without spin–orbit coupling or phonons, as the bare bands' conductivity masses, averaged over each edge's carriers at 300 K", "program": "The DFT code and BoltzTraP2 26.3.1", "known_error": "We have no test on crystals of molecules, whose masses depend strongly on the functional, and whose real carriers often hop as small polarons."}, "notes": ["A carrier's mass is the harmonic mean over directions.", "The distance to the next band is the least at one k-point, among the states within 0.1 eV of the edge.", "Values are capped at 50 mₑ. A heavier mass is only rough, and the interpolation's noise can make it far too light.", "Coordinates of k are in the reciprocal axes of the conventional cell.", "The remaining notes are on the crystal's structure and ground state.", "In a crystal of molecules, the gap in r²SCAN+rVV10 was typically 35 to 45% narrower than by G₀W₀ in our tests."], "structure": {"cell": {"a": 17.396, "b": 21.96, "c": 5.122}, "sites": [["C", "16b", 0.0428, 0.0952, 0], ["C", "16b", 0.0691, 0.2375, 0.5074], ["H", "16b", 0.0091, 0.3836, 0.4232], ["H", "16b", 0.0133, 0.2192, 0.562], ["H", "16b", 0.0348, 0.0461, 1.0158], ["H", "16b", 0.0586, 0.1135, 0.1899], ["H", "16b", 0.0683, 0.2871, 0.5165], ["H", "16b", 0.0859, 0.2227, 0.3129], ["Se", "16b", 0.1034, 0.4613, 0.0108], ["Se", "16b", 0.1274, 0.1062, 0.7516]], "relaxed_in": "r²SCAN+rVV10", "starting_structure": "a calculated one from the Materials Project"}, "values": {"electron_mass_mₑ": 0.55, "electron_masses_by_direction_mₑ": {"along b": 0.2, "along c": 2.1, "along a": "over 50"}, "electron_density_of_states_mass_mₑ": 4.3, "effective_density_of_conduction_states_at_300_K_per_cm3": 2.2e+20, "conduction_bottom_at": "zone-boundary point k = (0.5, 0.5, 0.5)", "distance_to_the_next_conduction_band_eV": 0.25, "hole_mass_mₑ": 1.9, "hole_masses_by_direction_mₑ": {"along b": 1.2, "along c": 1.3, "along a": 40}, "hole_density_of_states_mass_mₑ": 4.8, "effective_density_of_valence_states_at_300_K_per_cm3": 2.6e+20, "valence_top_at": "zone-boundary point k = (0.5, 0.5, 0.5)", "distance_to_the_next_valence_band_eV": 0.0}, "ground_state": {"method": "r²SCAN+rVV10", "program": "dft", "energy_above_hull_meV_per_atom": 94, "magnetic_order": "none"}, "notes_on_the_results": {"notes": ["Electrons, whose edge lies at the zone-boundary point k = (0.5, 0.5, 0.5): 0.20 mₑ along b, 2.14 along c and over 120 along a, with a harmonic mean of 0.55. Their density-of-states mass, with all bands and valleys, is 4.31 mₑ. At the edge's own wavevector, the next band lies 1.12 eV higher. Among the states within 0.1 eV of the edge, that vertical distance falls to about 0.25 eV."]}, "run_times": {"this_property": ["r²SCAN+rVV10 single point with band energies, 7 runs (40 atoms, 24 k-points): from 10 s (bands at 2 k-points) to 2.6 min (bands at 320 k-points) on 16 vCPUs, summing to 7.6 min.", "BoltzTraP2, band interpolation and Boltzmann transport (40 atoms, 9 bands, 706 irreducible k-points): 15 s on 4 vCPUs (Intel Xeon).", "Together these used 2.0 vCPU-hours."]}}